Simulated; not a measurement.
{"property": "adsorption energy", "adsorbate": "WF6", "adsorbate_name": "tungsten hexafluoride", "adsorbate_formula": "F6W", "surface": "bare rutile SnO₂(110)", "series": ["Adsorption of compounds of W on bare rutile SnO₂(110), changing the ligands", "Adsorption of the compounds MF6 on bare rutile SnO₂(110), changing the central atom M", "Adsorption of WF6 on bare oxides, changing the oxide", "Adsorption of WF6 on the bare (110) faces of rutile oxides, changing the metal", "Adsorption of WF6 on rutile SnO₂(110), changing how the surface is ended"], "definition": "The energy of the slab with one adsorbate, less those of the relaxed clean slab and the free adsorbate, so that a negative one means binding. It has no zero-point, thermal or spin–orbit term.", "method": "Plane-wave PAW DFT, with a dipole correction and Gaussian smearing of 0.01 eV, extrapolated to none. r²SCAN+rVV10 relaxed the slabs at a cutoff of 570 eV with the Γ point. rev-vdW-DF2, RPBE-D3, HSE06-D3 and ωB97M-V are self-consistent single points on those structures, at 510 eV (570 for ωB97M-V). D3 is the dftd3 library's, with zero damping for RPBE and Becke–Johnson damping for HSE06. The free adsorbate is in a box, at Γ. The DFT code's cutoffs are the middle of a smooth edge, and its single points have its search for lower electronic states. The slab's runs have no spin, and that with the adsorbate was tested for a magnetic state.", "slab": "The slab was cut from the bulk crystal, with 4 trilayers, of which the lowest 2 are held. Its back is bare and relaxed. Its cell has 96 O and 48 Sn, and one adsorbate on one side, which is 0.78 per nm².", "search": "The learned potential PET-MAD with D3 and another learned potential proposed poses from 240 starts and 48 further moves. DFT took a few steps in 10 trials, and went on to relax 2. The search was for the whole molecule, and didn't look for its reactions, whose products may lie much lower. Starts were put in contact, so a barrier may lie between the gas and a structure here.", "known_errors": "Against 25 measured energies of small molecules on bare MgO, TiO₂ and ZnO, r²SCAN+rVV10 passed our check. It missed them by 0.12 eV on average (20% of their mean), always binding too strongly, and changes between like cases by 0.08 eV (23%). The other methods' errors in the energies were 9% in rev-vdW-DF2, 17% in RPBE-D3, 24% in HSE06-D3 and 19% in ωB97M-V. None of those adsorbates had F or W, so this case counts as unchecked. In 76 adsorptions of molecules on silicon and, less often, its oxide and nitride, mostly weak ones, the mean differences from our values corrected to CCSD(T) were 8% (0.05 eV) for r²SCAN+rVV10, 10% for rev-vdW-DF2, 12% for ωB97M-V, 15% for RPBE-D3 and 17% for HSE06-D3. In 70 random cases, two searches that were at least as thorough as this one differed by over 0.05 eV in five (by up to 1.2 eV, or about 50%), and in a sixth only one of them found a minimum with the molecule whole. So a lower structure is missed in a few per cent or more. In 25 cases, 1.3 to 2 times the area moved the energy by 0.02 eV on average (1%), and 0.19 at most. In 27 cases on nine crystalline faces, a slab half as thick again moved it by 0.01 eV on average (1%) and 0.08 at most, but on rutile TiO₂(110) the thickness moved it by up to 0.3 eV (12%).", "notes": ["Binding on this face changes with the number of layers. On the bare slab, split water is bound about 0.1 eV (6%) more weakly than with five or six."], "doubts": ["Some of these results are doubtful; see the notes after them."], "adsorption_energy_eV": {"r²SCAN+rVV10": -1.67, "rev-vdW-DF2": -1.08, "RPBE-D3": -0.78, "HSE06-D3": -1.55, "ωB97M-V": -1.71}, "agreement": "The 5 functionals agree on the sign. They span 0.93 eV, or 56% of r²SCAN+rVV10's value.", "in_r²SCAN+rVV10": {"geometry": {"about": "A bond here is a distance within 0.4 Å of the sum of two covalent radii, or 0.3 Å with H.", "binding": "Its W is bonded to 1 O of the surface; 1 of its F is bonded to 1 Sn of the surface.", "bonds_to_the_surface": {"adsorbate W (which had bonds to 6 F) to surface O (which had bonds to 2 Sn)": {"ang": [1.98], "bond_index_ICOBI": [0.72]}, "adsorbate F (which had bonds to 1 W) to surface Sn (which had bonds to 5 O)": {"ang": [2.01], "bond_index_ICOBI": [0.4]}}, "height_of_its_lowest_F_over_the_outermost_O_ang": 0.54, "its_most_changed_bonds_free_and_adsorbed_ang": {"W–F": [[1.838, 2.253], [1.838, 1.865], [1.838, 1.858], [1.838, 1.857]]}, "largest_move_in_the_slab_but_for_H_ang": {"O": 0.29}, "shortest_distance_to_its_periodic_images_ang": 8.35}, "parts_of_the_energy_eV": {"straining_the_slab": 0.87, "straining_the_adsorbate": 3.61, "joining_the_two_in_those_shapes": -6.15}, "rVV10's_term_within_the_whole_eV": -0.43, "bader_charges_e": {"net_on_the_adsorbate's_atoms": -0.24, "at_its_closest_bonds_before_and_after": {"adsorbate W (which had bonds to 6 F)": [3.51, 3.43], "surface O (which had bonds to 2 Sn)": [-1.22, -1.24], "adsorbate F (which had bonds to 1 W)": [-0.58, -0.73], "surface Sn (which had bonds to 5 O)": [2.53, 2.65]}}, "dipole_of_the_free_adsorbate_debye": 0.0, "shift_of_the_vacuum_level_on_adsorption_eV": 0.49, "other_relaxed_structures": [{"binding": "Its F is near enough to the surface's Sn for a long or partial bond.", "closest_bonds": ["adsorbate F (which had bonds to 1 W) to surface Sn (which had bonds to 5 O), 2.42 Å"], "energy_from_the_same_zero_eV": -0.95}], "structure": {"about": "In Å, from the slab's nearest atom, with z along the outward normal.", "cell_ang": [[11.709, 0.0, 0.0], [4.018, 10.997, 0.0], [0.0, 0.0, 34.0]], "adsorbate": ["W 0.38 -0.77 1.78", "F 1.14 -1.96 2.96", "F 2.04 -0.03 1.41", "F -0.65 -2.27 1.36", "F 1.57 -2.19 0.50", "F -1.34 -0.14 2.07", "F 0.56 0.39 3.20"], "nearest_atoms_of_the_slab": ["O 0.00 0.00 0.00", "Sn 1.75 -2.48 -1.48", "O 2.42 2.13 -0.07", "O -2.82 -1.55 -0.08", "O 2.37 -0.50 -1.53", "O -0.33 -2.38 -1.54", "O 3.80 -2.58 -1.34", "O 1.13 -4.44 -1.33", "Sn 1.22 1.18 -1.30", "Sn -1.53 -0.72 -1.31", "Sn -0.87 -4.33 -1.61", "O 3.69 -5.26 -0.04", "O -2.64 1.06 -1.27", "Sn 4.38 -0.66 -1.62"]}}, "orbital_levels_from_the_vacuum_eV": {"about": "A thin slab's edges differ from a thick crystal's, and may be those of either face. An empty level within 1.2 eV of the vacuum is left out.", "r²SCAN+rVV10": {"clean_slab_over_the_whole_zone": {"highest_filled": -7.83, "lowest_empty": -6.4}, "free_adsorbate": {"highest_filled": -11.17, "lowest_empty": -5.23}, "with_the_adsorbate_on_the_mesh": {"highest_filled": -8.31, "lowest_empty": -6.86, "shares_of_those_on_the_adsorbate": [0.01, 0.0]}}, "HSE06": {"clean_slab_over_the_whole_zone": {"highest_filled": -8.64, "lowest_empty": -6.22}, "free_adsorbate": {"highest_filled": -12.37, "lowest_empty": -4.98}, "with_the_adsorbate_on_the_mesh": {"highest_filled": -9.17, "lowest_empty": -6.71, "shares_of_those_on_the_adsorbate": [0.01, 0.0]}}}, "notes_on_the_results": {"doubts": ["It counts as whole, but has 1 W–F bond stretched by over 18%, and so has gone part of the way to a reaction."]}, "runs_below": "They are those on the slab with its adsorbate, and any that ran out of memory. The references' had like inputs, and are left out with their warnings. The first steps were stopped after six on purpose, which the DFT code can call a failure.", "run_times": ["relaxations with a learned potential, and not DFT (151 atoms): 40 s on one shared H100.", "search for poses with the learned potential PET-MAD-S 1.6.0 and D3 (151 atoms): 1,313 s on 16 vCPUs (Intel Xeon).", "r²SCAN+rVV10 first steps from several poses in the DFT code, 3 runs (151 atoms): 334 to 670 s each on 8 vCPUs (AMD EPYC).", "r²SCAN+rVV10 relaxation (151 atoms): 139 s on 8 vCPUs (AMD EPYC).", "run in the DFT code that needed more memory, 2 runs: 214 to 233 s each on 8 vCPUs (AMD EPYC).", "r²SCAN+rVV10 single point, 2 runs (151 atoms): 180 to 264 s each on 16 vCPUs (AMD EPYC).", "rev-vdW-DF2 and RPBE single points (151 atoms): 91 s on 8 vCPUs (AMD EPYC).", "HSE06 single point (151 atoms): 17 s on one H200.", "ωB97M-V single point (151 atoms): 24 s on one H200."]}